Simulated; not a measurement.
{"formula": "PbAuF4", "space_group": "P-1", "property": "electric field gradients and quadrupole couplings", "method": {"name": "r²SCAN+rVV10", "program": "dft", "known_error": "These runs use's own PAW data, which differ from the ground state's."}, "notes": ["The gradients are for atoms at rest. Vzz is the tensor's principal value of largest size. A coupling is the size of eQVzz/h, for the isotope's tabulated quadrupole moment Q (Stone, IAEA, INDC(NDS)-0833, 2021). A site's number counts its element's sites in the structure's order.", "Spin–orbit coupling is left out, which can move the gradients at and beside Pb and Au. In our tests it moved some heavy elements' by next to nothing, and Bi's in Bi₂Se₃ by over half.", "We haven't compared a gradient at Pb with measurement, so the known error doesn't cover it.", "The remaining notes are on the crystal's structure and ground state.", "In our tests on compounds of Rh, Ir, Pd, Pt or Au with oxygen or a halogen, the gap in r²SCAN+rVV10 was typically 30 to 50% narrower than HSE06's, which may itself be too wide."], "caution": "Some of these results are doubtful; see the notes after them.", "structure": {"cell": {"a": 4.395, "b": 6.888, "c": 7.069, "alpha": 68.15, "beta": 74.3, "gamma": 78.77}, "sites": [["Pb", "2i", -0.1105, 0.348, 0.3504], ["Au", "2i", 0.3403, 0.0365, 0.8655], ["F", "2i", 0.0734, 0.0763, 0.6488], ["F", "2i", 0.1207, 0.2945, 0.9167], ["F", "2i", 0.3006, 0.501, 0.3869], ["F", "2i", 0.5333, 0.7814, 0.8074]], "relaxed_in": "r²SCAN+rVV10", "starting_structure": "a calculated one from the Alexandria database"}, "values": {"sites": {"Pb": {"Vzz_1e21_V_per_m2": -16.5, "asymmetry": 0.81}, "Au": {"Vzz_1e21_V_per_m2": -6.22, "asymmetry": 0.6, "Vzz_axis": "at 89° to its shortest bond (to F)", "isotope": "197Au", "quadrupole_coupling_size_MHz": 82.2, "highest_NQR_line_MHz": 43.5}, "F1": {"Vzz_1e21_V_per_m2": 14.5, "asymmetry": 0.13}, "F2": {"Vzz_1e21_V_per_m2": 20.4, "asymmetry": 0.23}, "F3": {"Vzz_1e21_V_per_m2": -3.91, "asymmetry": 0.57}, "F4": {"Vzz_1e21_V_per_m2": 21.5, "asymmetry": 0.12}}}, "ground_state": {"method": "r²SCAN+rVV10", "program": "dft", "energy_above_hull_meV_per_atom": 18, "magnetic_order": "none"}, "notes_on_the_results": {"notes": ["By Löwdin's projections in the DFT code, Au's d orbitals hold 9.12 electrons, and dxy + dx²−y² − (dxz + dyz)/2 − dz² is −0.61, with z along the axis of Vzz. These counts move charge from anions to cations, so they compare only between sites with like neighbours, and to about 0.03 electron. A positive imbalance makes Vzz more positive, but uneven p orbitals, which aren't counted, often outweigh it.", "The gradient at Au is less sure than the known error says. Those of linear gold(I) were 11 to 38% too small, and those of square-planar gold(III) up to 1.9 mm/s off, most of all where the measured one is near zero.", "Where the asymmetry is near 1, Vzz's sign and axis say little.", "The remaining notes are on the crystal's structure and ground state.", "The crystal's relaxation moved far from the starting structure.", "The crystal's strongest bonds, judged by their lengths, formed layers before its relaxation, and now form a three-dimensional network.", "Started from a learned potential's guess instead, DFT relaxes the crystal into another form, with space group P-1 and 15.81 Å³ per atom, which is 13 meV per atom lower, and which the energy above the hull doesn't count."]}, "run_times": {"this_property": ["r²SCAN+rVV10 single point with electric field gradients (12 atoms, 225 k-points): 30 s on 4 vCPUs (Intel Xeon).", "r²SCAN+rVV10 single point (12 atoms, 225 k-points): 17 s on 16 vCPUs (Intel Xeon).", "Together these used 6.5 vCPU-minutes."]}}